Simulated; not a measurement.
{"formula": "MgCo3Ga2", "space_group": "P4/mmm", "property": "magnetocrystalline anisotropy and orbital moments", "method": {"name": "r²SCAN with spin–orbit coupling, in the projected form, by second variation, summed by tetrahedra", "program": "dft", "known_error": "On 20 ferromagnetic metals in our tests, given their measured structures and orders, it had the measured easy direction for 16 and the anisotropy constant within a factor of two for 10, but another order can reverse its sign. r²SCAN has no unique form for spins that can tilt. On 60 random magnets with small cells, in the DFT code but with smearing, older PAW data and coarser k-meshes, the spin–orbit part in its multicollinear form, which we trust less, differed from the projected form's by a median of 21%, and had the other sign for 6. In the projected form, second variation came within 10% of self-consistent runs for 56 of the 58 of those that had both."}, "notes": ["The anisotropy is for 0 K, and includes the dipolar energy. We haven't tested the orbital moments against measurements.", "The remaining notes are on the crystal's structure and ground state.", "r²SCAN puts the magnetic metals Cr, Fe and Co too low in energy beside many of their compounds, so one that has been made can seem unstable, most of all where that element is among its competing phases.", "r²SCAN can give a metal moments that are too large, or that the real one lacks, and can choose the wrong order."], "caution": "The crystal's structure or ground state is in some doubt; see the notes after the results.", "values": {"anisotropy_constant_MJ_per_m3": 1.08, "anisotropy_energy_meV_per_magnetic_atom": 0.17, "easy_axis": "a", "hard_axis": "c", "direction_is_clear_of_the_k_point_error": true, "orbital_moments_μB": {"spins along a": {"Co1": 0.064, "Co2": 0.069}, "spins along b": {"Co1": 0.049, "Co2": 0.055}}}, "structure": {"cell": {"a": 2.938, "c": 8.676}, "sites": [["Mg", "1a", 0, 0, 0], ["Co", "1d", 0.5, 0.5, 0.5], ["Co", "2h", 0.5, 0.5, 0.1876], ["Ga", "2g", 0, 0, 0.3359]], "relaxed_in": "r²SCAN", "starting_structure": "a calculated one from the Alexandria database"}, "ground_state": {"method": "r²SCAN", "program": "dft", "energy_above_hull_meV_per_atom": 102, "magnetic_order": "antiferromagnetic"}, "notes_on_the_results": {"notes": ["In the calculated order, spins are opposed in all of the Co1–Co2 pairs at 2.71 Å and in half of the Co1–Co1 pairs at 2.94 Å. An element's sites are numbered as they come in the structure. The real crystal's pattern can be another.", "Spin–orbit coupling is added to the collinear state by second variation. In r²SCAN the spin moments within atomic spheres are Co1 ±1.06, Co2 ±1.16 μB.", "The easiest direction is a. Spins along b cost 0.168 meV per magnetic atom more, and along c, the hardest, 0.195. The barrier between the first two is K = 1.08 MJ/m³, to within about 0.03 from the k-points and how they are summed. The order has less symmetry than the crystal, and this is for the domain whose spins are reversed by the shortest step along b and kept by that along a.", "In meV per magnetic atom, the energy along b less that along a is made of +0.169 from spin–orbit coupling in second variation with smearing, −0.009 from removing the smearing and +0.008 from the dipolar fields between the atoms (without a sample's shape). Half the change in each element's spin–orbit energy is Mg +0.000, Co +0.158, Ga +0.006. That splits what two elements cause together equally between them, and would add up to the first part if second order were exact.", "Orbital moments are means over a site's atoms, projected on orthogonalised (Löwdin) atomic orbitals, in second variation, and positive where parallel to the atom's spin.", "The dipolar part is summed over the spin density of the run without spin–orbit coupling. It leaves out each atom's field on itself, taking an atom to be all the points that lie nearest to it. With touching spheres as the atoms, it would be +0.006 meV per magnetic atom, in place of +0.008.", "In its projected form, r²SCAN sees the spin density only along the direction that is being tested, so a tilt of the spins away from that direction has no exchange field.", "The finest k-mesh has 2,808 points. The directions' energies are summed on it by tetrahedra, which have no smearing but converge more slowly with the k-mesh. The density, the spin and orbital moments and the elements' shares have a Gaussian smearing of 0.1 eV. The PAW data and the cutoff, of 561 eV, are the defaults of the DFT code.", "The remaining notes are on the crystal's structure and ground state.", "In its magnetic order, a distortion strains the crystal by up to 2.2%, which is averaged out in the structure that is given."]}, "run_times": {"this_property": ["r²SCAN single point (12 atoms, 351 k-points, spin-polarised): 32 s on 8 vCPUs (Intel Xeon).", "NumPy and SciPy, dipolar sum over the spin density: 5 s on 8 vCPUs (Intel Xeon).", "r²SCAN single point with force-theorem magnetic anisotropy, continued from the converged state (12 atoms, 351 k-points, 2,808-point k-mesh for the non-self-consistent bands, spin-polarised): 8.1 min on 8 vCPUs (Intel Xeon).", "Together these used 70 vCPU-minutes."]}}